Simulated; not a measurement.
{"formula": "K2Rh2GeO6", "space_group": "C2/m", "property": "spin–orbit splittings at the band edges", "method": {"name": "r²SCAN with spin–orbit coupling", "program": "dft", "known_error": "In our tests on 11 semiconductors with no atom heavier than tellurium, r²SCAN's split-off energies were typically 5% under the measured ones (in Carrier and Wei, arXiv:cond-mat/0403409), while its gaps are usually too narrow, and its spin splittings have had only one test against measurement (Sakano et al., arXiv:1205.3005)."}, "notes": ["The bands, and so the gap, were made self-consistent with spin–orbit coupling, with no atom moved.", "The crystal has an inversion, which with time reversal keeps every level twofold, so no band's spins are split.", "Coordinates of k are in the reciprocal axes of the conventional cell.", "The remaining notes are on the crystal's structure and ground state.", "In our tests on compounds of Rh, Ir, Pd, Pt or Au with oxygen or a halogen, the gap in r²SCAN was typically 30 to 50% narrower than HSE06's, which may itself be too wide."], "structure": {"cell": {"a": 5.259, "b": 9.13, "c": 6.337, "beta": 107.7}, "sites": [["K", "4g", 0, 0.1719, 0], ["Rh", "4h", 0, 0.3335, 0.5], ["Ge", "2c", 0, 0, 0.5], ["O", "4i", 0.2568, 0, 0.3352], ["O", "8j", 0.2189, 0.159, 0.6653]], "relaxed_in": "r²SCAN", "starting_structure": "a guess, made by putting other elements into another crystal's structure, and relaxing or resizing it with learned potentials"}, "values": {"r²SCAN_gap_without_the_coupling_eV": 2.3, "r²SCAN_gap_with_the_coupling_eV": 2.29, "valence_top_at": "zone-boundary point k = (0.5, 0.5, 0)", "conduction_bottom_at": "near k = (0.25, 0.78, 0.2)", "valence_spin_splitting_meV": 0, "valence_spin_splitting_coefficient_α_eV_Å": 0, "conduction_spin_splitting_meV": 0, "conduction_spin_splitting_coefficient_α_eV_Å": 0}, "ground_state": {"method": "r²SCAN", "program": "dft", "energy_above_hull_meV_per_atom": 0, "magnetic_order": "none"}, "notes_on_the_results": {"notes": ["Without the coupling, neither edge is a threefold level that lies clear of the other bands, so no split-off energy is given."]}, "run_times": {"this_property": ["r²SCAN+SOC single point with band energies (11 atoms, 80 k-points, with a search for the band edges over many further k-points): 17 s on 16 vCPUs (Intel Xeon)."]}}